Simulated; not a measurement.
{"formula": "RbIn2NpI6", "space_group": "R3", "property": "band gap", "method": {"name": "HSE06, without phonons or spin–orbit coupling", "program": "dft", "known_error": "We have no test on such magnets, and in our tests on four magnetic dioxides of actinides HSE06 missed the measured gap by 0.3 eV on average."}, "notes": ["The least direct gap is taken within one spin.", "Spin–orbit coupling, which is left out, splits a partly filled f shell, and may change this gap markedly.", "Coordinates of k are in the reciprocal axes of the conventional cell.", "The remaining notes are on the crystal's structure and ground state.", "A partly filled 5f shell has several states in r²SCAN, and a calculation can end in one that is up to 0.1 eV per atom above the lowest, with another gap and another ranking of the magnetic orders.", "The ground state's moments on neptunium are the spins alone, without the orbital moments that spin–orbit coupling brings. The real moments on neptunium, and their order, may be quite different, or they may vanish.", "r²SCAN puts the filled 5f levels of neptunium too high and the empty ones too low, so the real gap may be much wider than r²SCAN's, as it was by 1.5 to 2 eV in our tests of three dioxides.", "r²SCAN+rVV10 can choose the wrong magnetic order, or give one to a crystal that really has none."], "caution": "The crystal's structure or ground state is in some doubt; see the notes after the results.", "values": {"band_gap_eV": 2.8, "gap_type": "indirect", "valence_top_at": "Γ", "conduction_bottom_at": "zone-boundary point k = (0.5, 0, 0.5)", "least_direct_gap_eV": 2.9, "least_direct_gap_at": "Γ", "band_gap_with_spin_orbit_eV": null}, "structure": {"cell": {"a": 8.648, "c": 21.748}, "sites": [["Rb", "3a", 0, 0, 0], ["In", "3a", 0, 0, 0.203], ["In", "3a", 0, 0, 0.724], ["Np", "3a", 0, 0, 0.5216], ["I", "9b", 0.0577, 0.3493, 0.1093], ["I", "9b", 0.0721, 0.7015, 0.2806]], "relaxed_in": "r²SCAN+rVV10", "starting_structure": "a calculated one from the Alexandria database"}, "ground_state": {"method": "r²SCAN+rVV10", "program": "dft", "energy_above_hull_meV_per_atom": 70, "band_gap_eV": 1.69, "band_gap_with_spin_orbit_eV": 1.76, "magnetic_order": "ferromagnetic", "kind_of_order_is_decided_in_this_method": false}, "notes_on_the_results": {"notes": ["Both edges belong to the majority spin.", "HSE06 with spin–orbit coupling isn't set up here for magnets. The change that the coupling makes in r²SCAN+rVV10 would leave a gap of 2.86 eV, but what it does to this partly filled shell there needn't hold in HSE06.", "The remaining notes are on the crystal's structure and ground state.", "The crystal's relaxation moved far from the starting structure.", "The magnetic order is undecided, since the lowest states are too close to rank with confidence.", "The gap depends on the order: in r²SCAN+rVV10 and on the same k-points, another state, with opposed spins and no net moment, has a gap that is 0.06 eV wider."]}, "run_times": {"this_property": ["HSE06 single point with band energies, 2 runs (10 atoms, 16 k-points, bands at 2 k-points, spin-polarised): 2.5 to 6.2 min each on 16 vCPUs.", "PBEsol+U single point, 2 runs (10 atoms, 9 k-points, spin-polarised): 16 s to 1.7 min each on 4 vCPUs (Intel Xeon).", "PBEsol+U search for the lowest filling of the orbitals (10 atoms, 9 k-points, spin-polarised, light settings): 4.3 min on 4 vCPUs (Intel Xeon).", "Together these used 2.7 vCPU-hours."]}}